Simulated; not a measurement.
{"material": "Bi(0001) on TiSi₂(111) (C49 structure)", "family": "metal films on silicides and a germanide", "design": {"metal": "Bi(0001)", "substrate": "C49-TiSi2(111)"}, "interface": "Bi(0001) on TiSi₂(111) (C49 structure)", "metal_structure": "α-arsenic", "model": "A clean film on a clean face, at 0 K. It is strained to a common cell with at least six of its atoms to a layer, and never to a smaller one or a multiple of that, even where the two lattices match, so it usually meets the face at many different sites. The work of adhesion is the work to part them, or twice the metal's surface energy if that is less. The contact angle follows from it by the Young–Dupré equation.", "method": "r²SCAN+rVV10 with PAW at 450 eV, in the DFT code. The learned potential PET-MAD searched for the face's reconstruction and the film's placing, and DFT relaxed the lowest that it found, with the ceramic's lower half held and the film's outer layers rigid. There is no dipole correction. Each material's crystal and surface energy, and an insulator's band edges, were calculated once beforehand, and aren't among this design's timed runs.", "check_against_measurements": {"summary": "No measurement of wetting was found for these crystals, so the values are unchecked. On insulating oxides and halides, the same method's changes were 0.73 J/m² off, against 0.84 for predicting none.", "properties": {}}, "warnings": ["There is no spin–orbit coupling, which weakens the bonds of metallic bismuth, and lowers the conduction edge of a compound of lead or bismuth."], "work_of_adhesion_J_per_m2": 0.62, "work_to_part_J_per_m2": 0.68, "work_to_part_before_sides_relax_J_per_m2": 0.77, "work_to_part_by_PET_MAD_J_per_m2": 0.41, "given_back_as_sides_relax_J_per_m2": {"film": 0.07, "ceramic": 0.02}, "contact_angle_degrees": 0, "metal_surface_energy_J_per_m2": 0.31, "ceramic_surface_energy_mean_of_both_faces_J_per_m2": 1.95, "first_layer_above_highest_ceramic_atom_angstrom": 2.41, "first_layer_to_nearest_ceramic_atom": {"Bi–Si": {"least_angstrom": 2.77, "mean_angstrom": 3.1, "film_atoms": 6, "film_atoms_near_the_least": 3, "near_means_within_angstrom": 0.35}, "Bi–Ti": {"least_angstrom": 3.06, "mean_angstrom": 3.95, "film_atoms": 6, "film_atoms_near_the_least": 1, "near_means_within_angstrom": 0.35}}, "in_the_top_angstrom_of_a_cell_of_the_bare_face": "3 Si and 1 Ti", "area_angstrom2": 102.9, "film_principal_strains": [0.0102, -0.0404], "angle_as_laid_between_film_shortest_in_plane_bond_and_face_shortest_repeat_degrees": 31.3, "k_mesh": [3, 2, 1], "crystals": ["TiSi₂ is indexed in Cmcm, with a = 3.521 Å, b = 13.469 Å, c = 3.562 Å, as DFT relaxed it. It started from the Materials Project's entry mp-1077503, which PET-MAD relaxed first.", "Bi is indexed in R-3m, with a = 4.521 Å, c = 12.034 Å, as DFT relaxed it. It started from the Crystallography Open Database's entry 9009658, which PET-MAD relaxed first."], "structure_relaxed_by_PET_MAD": {"cell_angstrom": [[-6.07, 4.929, 0.0], [-8.742, -9.859, 0.0], [0.0, 0.0, 32.473]], "elements": ["Si", "Si", "Si", "Ti", "Ti", "Ti", "Ti", "Ti", "Ti", "Si", "Si", "Si", "Si", "Si", "Si", "Si", "Si", "Si", "Si", "Si", "Si", "Ti", "Ti", "Ti", "Ti", "Ti", "Ti", "Si", "Si", "Si", "Si", "Si", "Si", "Si", "Si", "Si", "Si", "Si", "Si", "Ti", "Ti", "Ti", "Ti", "Ti", "Ti", "Si", "Si", "Si", "Si", "Si", "Si", "Si", "Si", "Si", "Si", "Si", "Si", "Ti", "Ti", "Ti", "Ti", "Ti", "Ti", "Si", "Si", "Si", "Si", "Si", "Si", "Si", "Si", "Si", "Bi", "Bi", "Bi", "Bi", "Bi", "Bi", "Bi", "Bi", "Bi", "Bi", "Bi", "Bi", "Bi", "Bi", "Bi", "Bi", "Bi", "Bi", "Bi", "Bi", "Bi", "Bi", "Bi", "Bi", "Bi", "Bi", "Bi", "Bi", "Bi", "Bi", "Bi", "Bi", "Bi", "Bi", "Bi", "Bi"], "positions_angstrom": [[-8.08, -6.868, 5.5], [-6.299, 2.991, 5.5], [-7.189, -1.939, 5.5], [-8.185, -4.316, 5.846], [-9.076, -9.245, 5.846], [-7.294, 0.614, 5.846], [-5.698, -6.085, 6.572], [-12.659, -6.085, 6.572], [-4.807, -1.156, 6.572], [-12.644, -3.538, 6.356], [-4.792, 1.391, 6.356], [-5.683, -3.538, 6.356], [-9.344, -0.308, 7.154], [-10.235, -5.237, 7.154], [-2.384, -0.308, 7.154], [-9.791, -2.762, 7.19], [-10.682, -7.691, 7.19], [-2.83, -2.762, 7.19], [-14.159, -4.496, 8.098], [-6.308, 0.433, 8.098], [-7.198, -4.496, 8.098], [-7.373, -1.949, 8.179], [-8.264, -6.878, 8.179], [-6.482, 2.98, 8.179], [-11.703, -3.685, 8.912], [-3.852, 1.244, 8.912], [-4.742, -3.685, 8.912], [-5.685, -6.065, 9.05], [-12.646, -6.065, 9.05], [-4.794, -1.136, 9.05], [-9.323, -2.85, 9.744], [-10.214, -7.779, 9.744], [-8.432, 2.079, 9.744], [-8.887, -0.384, 9.746], [-9.778, -5.313, 9.746], [-1.926, -0.384, 9.746], [-7.296, -7.028, 10.531], [-5.507, 2.822, 10.534], [-6.406, -2.101, 10.541], [-14.361, -4.471, 10.668], [-6.5, 0.455, 10.682], [-7.399, -4.47, 10.674], [-10.8, -1.319, 11.366], [-11.7, -6.251, 11.374], [-3.851, -1.324, 11.382], [-11.9, -3.693, 11.504], [-4.049, 1.23, 11.537], [-4.957, -3.701, 11.531], [-8.449, -0.468, 12.22], [-9.35, -5.395, 12.186], [-1.494, -0.471, 12.194], [-8.909, -2.927, 12.202], [-9.79, -7.85, 12.23], [-8.022, 1.998, 12.196], [-13.426, -4.64, 13.264], [-5.549, 0.292, 13.359], [-6.537, -4.604, 13.376], [-7.4, -7.001, 13.049], [-5.62, 2.839, 13.055], [-6.503, -2.076, 13.072], [-10.815, -3.876, 13.77], [-2.931, 1.074, 13.827], [-3.848, -3.87, 13.782], [-11.055, -1.324, 14.078], [-11.847, -6.238, 14.113], [-3.892, -1.32, 14.136], [-8.431, -3.027, 14.555], [-9.225, -7.98, 14.597], [-7.517, 1.921, 14.652], [-7.947, -0.534, 14.611], [-8.869, -5.472, 14.649], [-0.971, -0.54, 14.534], [-10.04, -1.273, 16.924], [-11.646, 2.74, 16.736], [-12.895, -4.49, 16.839], [-14.595, -0.539, 17.412], [-15.933, -7.926, 17.388], [-17.6, -3.737, 16.93], [-12.411, -2.179, 18.776], [-14.041, 2.127, 18.692], [-15.41, -5.184, 18.517], [-17.254, -1.29, 18.704], [-9.801, 1.211, 18.73], [-19.89, -4.793, 18.67], [-12.123, 0.524, 21.349], [-7.631, -0.298, 21.349], [-15.037, -2.763, 21.349], [-10.545, -3.584, 21.349], [-17.951, -6.049, 21.349], [-13.459, -6.87, 21.349], [-10.099, -1.12, 22.962], [-11.677, 2.988, 22.962], [-13.014, -4.406, 22.962], [-14.592, -0.298, 22.962], [-15.928, -7.692, 22.962], [-17.506, -3.584, 22.962], [-12.568, -1.941, 25.36], [-14.146, 2.167, 25.36], [-15.482, -5.227, 25.36], [-17.06, -1.12, 25.36], [-9.654, 1.345, 25.36], [-19.974, -4.406, 25.36], [-12.123, 0.524, 26.973], [-7.631, -0.298, 26.973], [-15.037, -2.763, 26.973], [-10.545, -3.584, 26.973], [-17.951, -6.049, 26.973], [-13.459, -6.87, 26.973]]}, "structure_relaxed_by_DFT": {"cell_angstrom": [[-6.07, 4.929, 0.0], [-8.742, -9.859, 0.0], [0.0, 0.0, 32.473]], "elements": ["Si", "Si", "Si", "Ti", "Ti", "Ti", "Ti", "Ti", "Ti", "Si", "Si", "Si", "Si", "Si", "Si", "Si", "Si", "Si", "Si", "Si", "Si", "Ti", "Ti", "Ti", "Ti", "Ti", "Ti", "Si", "Si", "Si", "Si", "Si", "Si", "Si", "Si", "Si", "Si", "Si", "Si", "Ti", "Ti", "Ti", "Ti", "Ti", "Ti", "Si", "Si", "Si", "Si", "Si", "Si", "Si", "Si", "Si", "Si", "Si", "Si", "Ti", "Ti", "Ti", "Ti", "Ti", "Ti", "Si", "Si", "Si", "Si", "Si", "Si", "Si", "Si", "Si", "Bi", "Bi", "Bi", "Bi", "Bi", "Bi", "Bi", "Bi", "Bi", "Bi", "Bi", "Bi", "Bi", "Bi", "Bi", "Bi", "Bi", "Bi", "Bi", "Bi", "Bi", "Bi", "Bi", "Bi", "Bi", "Bi", "Bi", "Bi", "Bi", "Bi", "Bi", "Bi", "Bi", "Bi", "Bi", "Bi"], "positions_angstrom": [[-8.08, -6.868, 5.5], [-6.299, 2.991, 5.5], [-7.189, -1.939, 5.5], [-8.185, -4.316, 5.846], [-9.076, -9.245, 5.846], [-7.294, 0.614, 5.846], [-5.698, -6.085, 6.572], [-12.659, -6.085, 6.572], [-4.807, -1.156, 6.572], [-12.644, -3.538, 6.356], [-4.792, 1.391, 6.356], [-5.683, -3.538, 6.356], [-9.344, -0.308, 7.154], [-10.235, -5.237, 7.154], [-2.384, -0.308, 7.154], [-9.791, -2.762, 7.19], [-10.682, -7.691, 7.19], [-2.83, -2.762, 7.19], [-14.159, -4.496, 8.098], [-6.308, 0.433, 8.098], [-7.198, -4.496, 8.098], [-7.373, -1.949, 8.179], [-8.264, -6.878, 8.179], [-6.482, 2.98, 8.179], [-11.703, -3.685, 8.912], [-3.852, 1.244, 8.912], [-4.742, -3.685, 8.912], [-5.685, -6.065, 9.05], [-12.646, -6.065, 9.05], [-4.794, -1.136, 9.05], [-9.323, -2.85, 9.744], [-10.214, -7.779, 9.744], [-8.432, 2.079, 9.744], [-8.887, -0.384, 9.746], [-9.778, -5.313, 9.746], [-1.926, -0.384, 9.746], [-7.268, -7.046, 10.541], [-5.474, 2.805, 10.546], [-6.375, -2.114, 10.548], [-14.346, -4.495, 10.662], [-6.483, 0.435, 10.682], [-7.38, -4.491, 10.678], [-10.802, -1.322, 11.383], [-11.698, -6.252, 11.408], [-3.848, -1.33, 11.414], [-11.879, -3.698, 11.517], [-4.042, 1.226, 11.579], [-4.95, -3.705, 11.553], [-8.424, -0.476, 12.209], [-9.317, -5.408, 12.176], [-1.464, -0.478, 12.194], [-8.882, -2.935, 12.191], [-9.764, -7.869, 12.227], [-7.989, 1.987, 12.18], [-13.336, -4.636, 13.269], [-5.495, 0.298, 13.412], [-6.448, -4.609, 13.376], [-7.358, -7.0, 13.078], [-5.587, 2.841, 13.084], [-6.475, -2.074, 13.1], [-10.761, -3.879, 13.778], [-2.866, 1.054, 13.878], [-3.797, -3.875, 13.788], [-10.968, -1.312, 14.105], [-11.762, -6.24, 14.139], [-3.88, -1.339, 14.16], [-8.41, -3.048, 14.558], [-9.184, -8.003, 14.614], [-7.517, 1.886, 14.617], [-7.987, -0.574, 14.626], [-8.879, -5.491, 14.621], [-0.956, -0.573, 14.555], [-10.072, -1.342, 16.957], [-11.746, 2.76, 16.748], [-13.05, -4.54, 16.824], [-14.598, -0.526, 17.387], [-15.963, -7.921, 17.368], [-17.611, -3.778, 16.937], [-12.469, -2.235, 18.748], [-14.074, 2.117, 18.76], [-15.485, -5.192, 18.62], [-17.279, -1.287, 18.653], [-9.861, 1.2, 18.671], [-19.928, -4.785, 18.675], [-12.137, 0.505, 21.241], [-7.645, -0.317, 21.241], [-15.051, -2.782, 21.241], [-10.559, -3.603, 21.241], [-17.965, -6.068, 21.241], [-13.473, -6.889, 21.241], [-10.113, -1.138, 22.854], [-11.691, 2.969, 22.854], [-13.028, -4.425, 22.854], [-14.606, -0.317, 22.854], [-15.942, -7.711, 22.854], [-17.52, -3.603, 22.854], [-12.582, -1.96, 25.252], [-14.16, 2.148, 25.252], [-15.496, -5.246, 25.252], [-17.074, -1.138, 25.252], [-9.668, 1.326, 25.252], [-19.988, -4.425, 25.252], [-12.137, 0.505, 26.865], [-7.645, -0.317, 26.865], [-15.051, -2.782, 26.865], [-10.559, -3.603, 26.865], [-17.965, -6.068, 26.865], [-13.473, -6.889, 26.865]]}, "work_of_adhesion_is_capped": "The calculated work to part is larger than the metal's own work of cohesion, so the work of adhesion is the latter. The work to part is the interface's, and a margin of under about 0.1 J/m² doesn't settle which would break first.", "run_times": ["search of a film's placings with PET-MAD (108 atoms): 101 s on 16 vCPUs (AMD EPYC).", "r²SCAN+rVV10 relaxation of a slab, 5 runs (36 to 108 atoms): 69 to 278 s each on 16 vCPUs (AMD EPYC)."]}